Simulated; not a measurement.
{"formula": "Hf2MnRu", "space_group": "P4/mmm", "property": "Mössbauer parameters", "of": {"nucleus": "99Ru"}, "method": {"name": "r²SCAN", "program": "dft", "known_error": "In our tests its isomer shifts missed 11 measured ones by 0.06 mm/s on average, of a range of 1.9."}, "notes": ["The parameters are for atoms at rest. Velocities are for the γ ray of 89.4 keV. The coupling is eQVzz, for the excited level's tabulated quadrupole moment Q of +231 mb (Stone, IAEA, INDC(NDS)-0833, 2021).", "The hyperfine field rests on the calculated magnetic order, leaves out its orbital and dipolar parts, which can be as large, and isn't given as a value. In our tests on two oxides, with parallel spins, it was 0.9 and 2.9 times the measured one.", "The isomer shift is against Ru metal, from the density at the nucleus by a straight line that is fitted to the measured shifts of 11 sites. Four of those are complex ions, which we calculated in salts of our own choice. We haven't compared this nucleus's calculated couplings with measured ones.", "Spin–orbit coupling is left out, which can move the gradients at and beside Hf. In our tests it moved some heavy elements' by next to nothing, and Bi's in Bi₂Se₃ by over half.", "The gradients are those of the magnetic state, whose order, uneven filling of the orbitals or slight distortion can give a site a gradient or an asymmetry that the structure's symmetry forbids.", "The remaining notes are on the crystal's structure and ground state.", "r²SCAN can give a metal moments that are too large, or that the real one lacks, and can choose the wrong order."], "caution": "The crystal's structure or ground state is in some doubt; see the notes after the results.", "structure": {"cell": {"a": 3.208, "c": 6.642}, "sites": [["Hf", "2g", 0, 0, 0.2557], ["Mn", "1c", 0.5, 0.5, 0], ["Ru", "1d", 0.5, 0.5, 0.5]], "relaxed_in": "r²SCAN", "starting_structure": "a calculated one from the Alexandria database"}, "values": {"sites": {"Ru": {"isomer_shift_mm_per_s": -0.03, "quadrupole_coupling_mm_per_s": 0.09, "Vzz_1e21_V_per_m2": 1.14, "asymmetry": 0, "Vzz_axis": "along c", "contact_hyperfine_field_T": null}}}, "ground_state": {"method": "r²SCAN", "program": "dft", "energy_above_hull_meV_per_atom": 79, "magnetic_order": "ferromagnetic", "kind_of_order_is_decided_in_this_method": false}, "notes_on_the_results": {"notes": ["At Ru the calculation gives a contact hyperfine field of +3.2 T, counted as positive along the crystal's net spin moment.", "By Löwdin's projections, Ru's d orbitals hold 7.43 electrons, and dxy + dx²−y² − (dxz + dyz)/2 − dz² is 0.00, with z along the axis of Vzz. These counts move charge from anions to cations, so they compare only between sites with like neighbours, and to about 0.03 electron. A positive imbalance makes Vzz more positive, but uneven p orbitals, which aren't counted, often outweigh it.", "The remaining notes are on the crystal's structure and ground state.", "The magnetic order is undecided, since the lowest states are too close to rank with confidence."]}, "run_times": {"this_property": ["r²SCAN single point with electric field gradients, 2 runs (4 atoms, spin-polarised): 56 s (5,776 k-points) and 2.8 min (14,872 k-points) on 16 vCPUs (AMD EPYC).", "r²SCAN single point (4 atoms, 3,072 k-points, spin-polarised): 2.0 min on 4 vCPUs (AMD EPYC).", "Together these used 67 vCPU-minutes."]}}